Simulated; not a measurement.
{"molecule": "RhF3", "what": "How rhodium trifluoride ionises, takes up an electron and breaks into ions, in the gas", "formula": "F3Rh", "about": "Each species is calculated as one molecule in vacuum, in its lowest form found. Molecules are chosen to fill series, and some have never been made.", "series": ["The ions of MF3, in the gas", "The ions of RhF2X, in the gas", "The ions of RhX3, in the gas", "The ions of RhH₃₋ₙFₙ, in the gas", "The ions of RhMe₃₋ₙFₙ, in the gas", "The ions of RhFₙ, in the gas", "The ions of RhF₃₋ₙClₙ, in the gas", "The ions of RhF₃₋ₙ(NH2)ₙ, in the gas", "The ions of RhF₃₋ₙ(OH)ₙ, in the gas", "Ions by the loss of F from MF3, in the gas", "Ions by the loss of F from RhF2X, in the gas", "Ions by the loss of X from RhF2X, in the gas", "Ions by the loss of X from RhX3, in the gas", "Ions by the loss of F from RhH₃₋ₙFₙ, in the gas", "Ions by the loss of F from RhFₙ, in the gas", "Ions by the loss of F from RhF₃₋ₙClₙ, in the gas"], "method": {"program": "PySCF 2.15.1, with density fitting. Our own code converges most of its orbitals, by direct minimisation, moves the atoms, and does some of its sums in a faster order.", "structures": "Relaxed in ωB97X-D3(BJ) and def2-TZVP (def2-SVP on C and H past 12 atoms), with core potentials beyond Kr, and with diffuse s and p functions for an anion. Differences of its forces gave the harmonic vibrations. Hirshfeld's charges and spins rest on spherical, spin-restricted Hartree–Fock atoms in their ground configurations, with fractional fillings.", "search": "A neutral's shapes, conformers and spins were searched with the learned potential OrbMol-v2, and then with DFT. Each ion was relaxed in its likely spins, first in def2-SVP, from the neutral's structure, from forms that the potential proposed and, with up to 8 atoms, from stretched and bent ones. It's the lowest form that any start reached, even if its bonds changed. Other isomers weren't searched for, and may lie lower.", "energies": "Differences of single points on those structures, with all electrons and scalar relativity (X2C), in x2c-TZVPPall with diffuse s, p and d functions (on H, x2c-TZVPall with a diffuse s). Each electronic state is the lowest found in ωB97X-D3(BJ), and the other methods start from it. Open shells are unrestricted, and so is a singlet where that was found to lower it. The main method is ωB97M-V, whose VV10 term is added after convergence, and B2GP-PLYP is a double hybrid. Each species has the spin that is lowest in ωB97M-V, unless all three other functionals put another lower. PBE0, and r²SCAN more so, tend to spread a hole or an extra electron too widely, which makes such ions too stable. An anion counts only if it holds its electron, in ωB97M-V and at its own structure, since the energy of one that doesn't depends on the basis.", "CCSD(T)": "On BHandHLYP's determinant of the same state, in x2c-QZVPPall with diffuse s to f functions (on H, x2c-TZVPPall with diffuse s and p). The empty orbitals are cut to the natural ones with fillings over about 10⁻⁴, and MP2 adds the rest. The valence is correlated, with the outer core of groups 1 to 12 and the filled d shell of groups 13 and 14. It isn't extrapolated to a complete basis.", "shared_terms": "Every method's value includes the same spin–orbit shift, from two-component X2C with Boettger's screening, in a split-valence basis, with 30% exact and 70% non-collinear Slater exchange, whose spin part is scaled where a transition metal's spin would otherwise change. In tests that scaling itself lowered a state by up to 0.14 eV (2% of an ionisation energy), and which states had it isn't recorded. The shift can also miss much of a degenerate level's lowering, which matters most in small radicals of heavy metals. Adiabatic values and thresholds are for 0 K, with the same unscaled zero-point energies. Vertical ones have none. An affinity is positive where the anion lies below the neutral.", "neutrals_whose_search_was_refined_in_PBE0-D3(BJ)_in_dft": ["RhF3", "RhF2"]}, "checks_against_measurements": ["On 24 measured vertical ionisation energies of transition metals' compounds (d⁰ and d¹⁰ halides and oxides, metallocenes and two carbonyls), ωB97M-V is off by a mean of 0.22 eV (2.3%), which passes the limit of 5% that was set beforehand, as do its trends. It had no case like this one, so this counts as unchecked.", "On 23 measured adiabatic ionisation energies of transition metals' compounds (small oxides, carbonyls, Cp compounds and three monofluorides), ωB97M-V is off by a mean of 0.22 eV (2.9%), which passes the limit of 5% that was set beforehand, as do its trends. It had no case like this one, so this counts as unchecked.", "On 36 measured adiabatic electron affinities of transition metals' compounds (mostly oxides and carbonyls, with only two halides), ωB97M-V is off by a mean of 0.20 eV (9.8%), which passes the limit of 12% that was set beforehand, as do its trends. It had no case like this one, so this counts as unchecked.", "On 14 measured vertical detachment energies (two thirds of them of metal halides' closed-shell anions), ωB97M-V is off by a mean of 0.13 eV (2.7%), but that is too few to judge. It gave no value for 1 more. Its mean signed error is -2.0%, and its largest is 0.22 eV. Its differences between related molecules are 17% off, and 5 of the 5 that are clearly not zero have the right sign. The other methods' mean errors are PBE0-D3(BJ) 11.1% on 14, r²SCAN-D4 15.0% on 14, B2GP-PLYP-D3(BJ) 5.4% on 14, CCSD(T) 1.2% on 14.", "On 16 measured thresholds of dissociative ionisation (of halomethanes, three hydrides and three carbonyls), ωB97M-V is off by a mean of 0.25 eV (2.1%), which passes the limit of 3% that was set beforehand, as do its trends. It had no case like this one, so this counts as unchecked.", "Vertical affinities and the other thresholds have no check of their own."], "check_of_the_search": "120 of these molecules, of up to 25 atoms, were drawn at random and calculated again from other starts, with twice the search. Of 63 main-group ones, 59 kept their ionisation energies and adiabatic affinity within 0.05 eV (about 0.5% of an ionisation energy), and in 1 a value changed by over 0.2 eV or only one search found the ion. Of 57 with a transition metal, 54 kept their ionisation energies and adiabatic affinity within 0.05 eV (about 0.5% of an ionisation energy), and in none a value changed by over 0.2 eV or only one search found the ion.", "check_in_a_second_code": "Psi4 1.11 repeated ωB97M-V's single points for 56 small molecules drawn at random, from its own first guess and with no search for the electronic state. Of 99 adiabatic ionisation energies and affinities, 88 agree within 0.02 eV (about 0.2% of an ionisation energy, or 1% of an affinity), and 9 differ by over 0.1 eV. In 8 of those Psi4's total energies are the higher, as they would be if it stopped in a higher state. The median difference is 0.3 meV. ", "doubts": ["Some of these results are doubtful; see the notes after them."], "ionisation": {"vertical_ionisation_energy": {"eV": {"ωB97M-V": 11.79, "PBE0-D3(BJ)": 11.54, "r²SCAN-D4": 11.15, "B2GP-PLYP-D3(BJ)": 11.57, "CCSD(T)": 11.64}, "agreement": "They agree on its sign, and span 0.64 eV (5% of ωB97M-V's).", "of_which_eV": {"spin–orbit": 0.01}}, "adiabatic_ionisation_energy": {"eV": {"ωB97M-V": 11.64, "PBE0-D3(BJ)": 11.52, "r²SCAN-D4": 11.28, "B2GP-PLYP-D3(BJ)": 11.42, "CCSD(T)": 11.55}, "agreement": "They agree on its sign, and span 0.36 eV (3% of ωB97M-V's).", "of_which_eV": {"zero-point": 0.02, "spin–orbit": -0.01}}, "the_ion's_relaxation_from_the_neutral's_structure_in_ωB97M-V_eV": -0.15, "the_orbital_that_is_emptied_in_ωB97M-V": {"percent_on": {"Rh 4d": 76, "F 2p": 13, "Rh 5s": 9}, "rms_radius_Å": 1.1, "without_that_electron_it_is_a": "quartet"}}, "attachment": {"vertical_electron_affinity": {"eV": {"ωB97M-V": 3.16, "PBE0-D3(BJ)": 2.9, "r²SCAN-D4": 2.6, "B2GP-PLYP-D3(BJ)": 3.04, "CCSD(T)": 3.09}, "agreement": "They agree on its sign, and span 0.56 eV (18% of ωB97M-V's).", "of_which_eV": {"spin–orbit": 0.08}}, "adiabatic_electron_affinity": {"eV": {"ωB97M-V": 3.72, "PBE0-D3(BJ)": 3.38, "r²SCAN-D4": 3.14, "B2GP-PLYP-D3(BJ)": 3.53, "CCSD(T)": 3.59}, "agreement": "They agree on its sign, and span 0.58 eV (16% of ωB97M-V's).", "of_which_eV": {"zero-point": 0.02, "spin–orbit": 0.07}}, "anion's_vertical_detachment_energy": {"eV": {"ωB97M-V": 4.11, "PBE0-D3(BJ)": 3.82, "r²SCAN-D4": 3.46, "B2GP-PLYP-D3(BJ)": 4.01, "CCSD(T)": 4.04}, "agreement": "They agree on its sign, and span 0.65 eV (16% of ωB97M-V's).", "of_which_eV": {"spin–orbit": 0.02}}, "the_ion's_relaxation_from_the_neutral's_structure_in_ωB97M-V_eV": -0.54, "the_extra_electron's_orbital_in_the_relaxed_anion_in_ωB97M-V": {"percent_on": {"Rh 4d": 75, "F 2p": 21}, "rms_radius_Å": 1.2, "without_that_electron_it_is_a": "triplet"}}, "breaking": {"a_threshold_is": "The least energy that an electron has to bring, for two parts at rest in their lowest forms. An ion can appear later than that, since no barrier or rate of breaking is calculated, and attachment happens only at the molecule's resonances, which aren't calculated either. A negative threshold means that the step gives out energy. To break a bond into neutrals or an ion pair, an electron usually has to excite the molecule first, which can take several eV more than the energy given. Only the breaks that are listed were calculated, and another, such as one within a ligand or the loss of H2 or HX, may need less.", "breaks": [{"parts": [{"species": "RhF2", "name": "rhodium difluoride", "spins": {"RhF2": "quartet", "RhF2⁺": "triplet", "RhF2⁻": "triplet"}, "in_ωB97M-V_eV": {"adiabatic ionisation energy": 10.78, "adiabatic electron affinity": 2.51}}, {"species": "F", "name": "fluorine atom", "spins": {"F": "doublet", "F⁺": "triplet", "F⁻": "singlet"}, "in_ωB97M-V_eV": {"adiabatic ionisation energy": 17.43, "adiabatic electron affinity": 3.34}}], "thresholds": [{"bond dissociation energy at 0 K": "RhF3 → RhF2 + F", "eV": {"ωB97M-V": 2.4, "PBE0-D3(BJ)": 2.52, "r²SCAN-D4": 3.09, "B2GP-PLYP-D3(BJ)": 2.46, "CCSD(T)": 2.51}, "agreement": "They agree on its sign, and span 0.69 eV (29% of ωB97M-V's).", "of_which_eV": {"zero-point": -0.05, "spin–orbit": 0.04}}, {"dissociative ionisation": "e⁻ + RhF3 → RhF2⁺ + F + 2 e⁻", "eV": {"ωB97M-V": 13.18, "PBE0-D3(BJ)": 13.21, "r²SCAN-D4": 13.59, "B2GP-PLYP-D3(BJ)": 13.23, "CCSD(T)": 13.34}, "agreement": "They agree on its sign, and span 0.41 eV (3% of ωB97M-V's).", "of_which_eV": {"zero-point": -0.03, "spin–orbit": 0.02}, "dissociation_energy_of_RhF3⁺_into_these_in_ωB97M-V_eV": 1.54}, {"dissociative ionisation": "e⁻ + RhF3 → RhF2 + F⁺ + 2 e⁻", "eV": {"ωB97M-V": 19.83, "PBE0-D3(BJ)": 19.95, "r²SCAN-D4": 20.62, "B2GP-PLYP-D3(BJ)": 19.83, "CCSD(T)": 19.84}, "agreement": "They agree on its sign, and span 0.79 eV (4% of ωB97M-V's).", "of_which_eV": {"zero-point": -0.05, "spin–orbit": 0.04}, "dissociation_energy_of_RhF3⁺_into_these_in_ωB97M-V_eV": 8.19}, {"dissociative attachment": "e⁻ + RhF3 → RhF2⁻ + F", "eV": {"ωB97M-V": -0.11, "PBE0-D3(BJ)": 0.1, "r²SCAN-D4": 0.54, "B2GP-PLYP-D3(BJ)": -0.17, "CCSD(T)": -0.15}, "agreement": "They disagree on its sign, and span 0.71 eV (645% of ωB97M-V's).", "of_which_eV": {"zero-point": -0.08, "spin–orbit": 0.01}, "dissociation_energy_of_RhF3⁻_into_these_in_ωB97M-V_eV": 3.61}, {"dissociative attachment": "e⁻ + RhF3 → RhF2 + F⁻", "eV": {"ωB97M-V": -0.94, "PBE0-D3(BJ)": -0.7, "r²SCAN-D4": -0.19, "B2GP-PLYP-D3(BJ)": -0.89, "CCSD(T)": -0.83}, "agreement": "They agree on its sign, and span 0.75 eV (80% of ωB97M-V's).", "of_which_eV": {"zero-point": -0.05, "spin–orbit": 0.04}, "dissociation_energy_of_RhF3⁻_into_these_in_ωB97M-V_eV": 2.78}, {"ion pair": "e⁻ + RhF3 → RhF2⁺ + F⁻ + e⁻", "eV": {"ωB97M-V": 9.85, "PBE0-D3(BJ)": 9.99, "r²SCAN-D4": 10.3, "B2GP-PLYP-D3(BJ)": 9.87, "CCSD(T)": 9.99}, "agreement": "They agree on its sign, and span 0.45 eV (5% of ωB97M-V's).", "of_which_eV": {"zero-point": -0.03, "spin–orbit": 0.02}}]}], "notes": ["In ωB97M-V the lowest dissociative ionisation here is e⁻ + RhF3 → RhF2⁺ + F + 2 e⁻, at 13.18 eV. It's the lowest in the other methods too.", "In ωB97M-V the lowest dissociative attachment here is e⁻ + RhF3 → RhF2 + F⁻, at -0.94 eV. It's the lowest in the other methods too."]}, "structures": [{"species": "RhF3", "spin": "triplet", "⟨S²⟩_in_ωB97M-V": 2.01, "spins_relaxed": ["singlet", "triplet"], "electronic_energies_of_other_low_spins_over_this_one_eV": {"singlet": {"ωB97M-V": 0.36, "PBE0-D3(BJ)": 0.36, "r²SCAN-D4": 0.37, "B2GP-PLYP-D3(BJ)": 0.4, "note": "This is a mixture of spins (⟨S²⟩ is 1.00 in ωB97M-V), so the pure singlet's gap may differ much. It's probably about twice as large."}}, "in_ωB97X-D3(BJ)": {"parts": [{"part": "Rh", "count": 1, "Hirshfeld_charge_e": 0.75, "Hirshfeld_spin": 1.5}, {"part": "F", "count": 1, "distances_Å": {"Rh–F": 1.844}, "Hirshfeld_charge_e": -0.25, "Hirshfeld_spin": 0.09}, {"part": "F", "count": 2, "distances_Å": {"Rh–F": 1.814}, "Hirshfeld_charge_e": -0.25, "Hirshfeld_spin": 0.2}], "angles_degrees": {"F–Rh–F": [99, 162]}, "zero_point_energy_eV": 0.154, "harmonic_wavenumbers_cm⁻¹": "91 178 203 617 685 704", "atoms_Å": "Rh 0.000 0.000 0.000; F -0.444 0.999 -1.485; F -1.558 0.148 0.917; F 1.694 -0.455 -0.463"}}, {"species": "RhF3⁺", "spin": "doublet", "⟨S²⟩_in_ωB97M-V": 0.75, "spins_relaxed": ["doublet", "quartet", "sextet"], "electronic_energies_of_other_low_spins_over_this_one_eV": {"quartet": {"ωB97M-V": 0.04, "PBE0-D3(BJ)": -0.08, "r²SCAN-D4": -0.16, "B2GP-PLYP-D3(BJ)": 0.03}}, "starts_relaxed": {"by the learned potential": 36, "by DFT": 14}, "in_ωB97X-D3(BJ)": {"parts": [{"part": "Rh", "count": 1, "Hirshfeld_charge_e": 1.2, "Hirshfeld_spin": 0.93}, {"part": "F", "count": 3, "distances_Å": {"Rh–F": 1.755}, "Hirshfeld_charge_e": -0.07, "Hirshfeld_spin": 0.02}], "angles_degrees": {"F–Rh–F": [120]}, "zero_point_energy_eV": 0.176, "harmonic_wavenumbers_cm⁻¹": "137 172 178 764 792 792", "atoms_Å": "Rh 0.000 0.000 0.000; F -0.537 0.636 -1.545; F -1.106 -0.059 1.361; F 1.645 -0.581 0.183"}}, {"species": "RhF3⁻", "spin": "doublet", "⟨S²⟩_in_ωB97M-V": 0.76, "spins_relaxed": ["doublet", "quartet"], "electronic_energies_of_other_low_spins_over_this_one_eV": {"quartet": {"ωB97M-V": 0.08, "PBE0-D3(BJ)": 0.0, "r²SCAN-D4": 0.04, "B2GP-PLYP-D3(BJ)": -0.04}}, "starts_relaxed": {"by the learned potential": 36, "by DFT": 12}, "in_ωB97X-D3(BJ)": {"parts": [{"part": "Rh", "count": 1, "Hirshfeld_charge_e": 0.3, "Hirshfeld_spin": 0.89}, {"part": "F", "count": 1, "distances_Å": {"Rh–F": 1.933}, "Hirshfeld_charge_e": -0.42, "Hirshfeld_spin": -0.01}, {"part": "F", "count": 2, "distances_Å": {"Rh–F": 1.933}, "Hirshfeld_charge_e": -0.44, "Hirshfeld_spin": 0.06}], "angles_degrees": {"F–Rh–F": [95, 171]}, "zero_point_energy_eV": 0.129, "harmonic_wavenumbers_cm⁻¹": "105 157 215 498 549 555", "atoms_Å": "Rh 0.000 0.000 0.000; F -0.415 1.123 -1.517; F -1.713 0.261 0.857; F 1.780 -0.438 -0.614"}}], "notes_on_the_results": {"doubts": ["The methods disagree on the spin of RhF3⁺: the quartet is lower in PBE0-D3(BJ) and r²SCAN-D4, by up to 0.16 eV. The relaxed RhF3⁺ is taken as the doublet in every method.", "The methods disagree on the spin of RhF3⁻: the quartet is lower in B2GP-PLYP-D3(BJ), by up to 0.04 eV. The relaxed RhF3⁻ is taken as the doublet in every method.", "In B2GP-PLYP-D3(BJ), RhF3 at the anion's structure slid away from the electronic state that it started in.", "In r²SCAN-D4 the adiabatic ionisation energy is above the vertical one, by up to 0.13 eV in electronic energy, which a method's own lowest structures and states couldn't give. These are single points on ωB97X-D3(BJ)'s, so at least one of the two values is poor there."]}, "run_times": ["ωB97X-D3(BJ) relaxations of a neutral species, with its vibrations, and its single points in four functionals and with spin–orbit coupling, and its ions at that structure, its Hartree–Fock orbitals and its dipole in small fields, in PySCF, 3 runs (1 to 4 atoms): 14 to 774 s each on 4 vCPUs (AMD EPYC).", "CCSD(T) in a quadruple-zeta basis, in PySCF, 6 runs (4 atoms): 395 to 1,058 s each on 16 vCPUs (AMD EPYC).", "search over the ions' shapes, conformers and spins, with the learned potential OrbMol-v2, 2 runs (3 to 4 atoms): 28 s each on 4 vCPUs (AMD EPYC).", "ωB97X-D3(BJ) relaxations of a cation, with its vibrations, and its single points in four functionals and with spin–orbit coupling, in PySCF, 3 runs (1 to 4 atoms): 10 to 615 s each on 4 vCPUs (AMD EPYC).", "ωB97X-D3(BJ) relaxations of an anion, with its vibrations, and its single points in four functionals and with spin–orbit coupling, in PySCF, 3 runs (1 to 4 atoms): 13 to 896 s each on 4 vCPUs (AMD EPYC).", "CCSD(T) in a quadruple-zeta basis, in PySCF, 6 runs (3 atoms): 128 to 305 s each on 8 vCPUs (AMD EPYC).", "CCSD(T) in a quadruple-zeta basis, in PySCF, 3 runs (1 atoms): 7 to 8 s each on 4 vCPUs (AMD EPYC)."]}